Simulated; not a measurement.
{"formula": "La6Bi3SbTe2", "space_group": "C2/m", "property": "Bader charges", "method": {"name": "r²SCAN+rVV10, with Bader's analysis of the density", "program": "our DFT code", "known_error": "In our tests on over 100 crystals, our DFT code's and VASP's mean charges of an element differed by 0.01 e in the median, and by about 0.3 e at most, in perchlorates, where our DFT code's match a calculation with all the electrons."}, "notes": ["A Bader charge is not an oxidation state: in a salt it's usually smaller, and in an alloy it also counts how the atoms share the space.", "Our own script averages the atoms' charges, and gives any maximum of the density on a bond between two like atoms of a non-metal or metalloid to those atoms.", "Electrons between the atoms, as in an electride, count as an atom's unless the density has a maximum there.", "The values leave out spin–orbit coupling."], "structure": {"cell": {"a": 20.192, "b": 4.637, "c": 9.272, "beta": 103.13}, "sites": [["La", "4i", 0.1648, 0, 0.58], ["La", "4i", 0.1655, 0, 0.085], ["La", "4i", 0.4991, 0, 0.7455], ["Bi", "2a", 0, 0, 0], ["Bi", "4i", 0.3321, 0, 0.6671], ["Sb", "2c", 0, 0, 0.5], ["Te", "4i", 0.3329, 0, 0.1658]], "relaxed_in": "r²SCAN+rVV10", "starting_structure": "a calculated one from the Alexandria database"}, "values": {"mean_charges_e": {"La": 1.55, "Bi": -1.6, "Sb": -1.69, "Te": -1.4}, "mean_basin_volumes_Å3": {"La": 24.9, "Bi": 46.4, "Sb": 45.4, "Te": 44.3}}, "ground_state": {"method": "r²SCAN+rVV10", "program": "our DFT code", "energy_above_hull_meV_per_atom": 6, "magnetic_order": "none"}, "run_times": {"this_property": ["Our DFT code, r²SCAN+rVV10 single point with Bader charges (12 atoms, 240 k-points): 31 s on 16 vCPUs (AMD EPYC)."]}}